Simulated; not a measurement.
{"material": "amorphous SiO₂/largely crystalline HfO₂ with an oxide layer of 75% Ti and 25% Hg", "family": "dipole layers between amorphous silica and largely crystalline hafnia", "design": {"dopant": "Ti", "codopant": "Hg", "share": 25}, "added_cations_1e14_per_cm2": {"Hg": 1.81, "Ti": 5.44}, "method": "Learned potentials made this structure. NEP89 quenched the two films, and PET-MAD relaxed them, and then, with every mass set to 25 u, melted the middle of the stack at 5000 K, held it at 3200 K for 4.5 ps, cooled it to 1400 K in 9 ps and then to 100 K, and relaxed it. r²SCAN at 500 eV (PAW, Γ point, dipole correction) then relaxed it for up to 12 steps, towards 0.12 eV/Å. Atoms tagged 0 stayed where the potentials put them, and those tagged 2 moved as one body. The undoped stacks' and crystalline oxides' values were calculated beforehand in the DFT code, with the same PAW files. A threshold shift is the vacuum step of a blank, which is the same stack with a layer of HfO₂, less this stack's.", "check_against_measurements": "This method missed its check: for six elements, differences between mean shifts were 0.32 V off, where 0.25 was allowed and predicting no change gives 0.44. That supports a large change's direction, and not its size. The other quantities are unchecked. No measured shift was compared for Hg. Measured with Ti alone, in other stacks: about +0.25 V for 1 nm of its oxide (Maeng et al., Applied Physics Letters 96, 082905, 2010).", "limits": "There is no silicon channel, gate metal or fixed charge, and the layer was put at the interface by hand. The potentials have no explicit long-range electrostatics. PET-MAD's energies favour large dipoles more than r²SCAN's do, so it probably exaggerates differences between layers. The slab's free faces can set its gap. The melt's height is fixed by an assumed volume for each oxide, which the added thickness mostly repeats.", "note": "This is one small glass. Its step scatters from glass to glass by 0.6 to 1.2 V, depending on the layer, so only the mean of many is a prediction. A state's shares are as the DFT code divides it among the atoms, and another division would give other shares.", "zero_of_the_shifts": "The blank only adds HfO₂ to HfO₂, which should shift nothing, yet its vacuum step lies 0.26 ± 0.05 V from that of the stack with no layer, for an unknown cause. So the zero of these shifts is unsure by about that much, and those from the blank were mostly more negative than the measured ones.", "threshold_shift_of_all_cells_V": {"mean": -0.39, "standard_error": 0.068, "cells": 112, "mean_from_the_stack_with_no_layer": -0.12}, "r2SCAN": {"vacuum_step_hafnia_less_silica_eV": -1.35, "slab_gap_eV": 3.064, "highest_filled_state_shares": {"O": 0.87, "Si": 0.01, "Hf": 0.02, "Ti": 0.01, "Hg": 0.09}, "lowest_empty_state_shares": {"O": 0.28, "Si": 0.01, "Hf": 0.03, "Ti": 0.56, "Hg": 0.11}, "threshold_shift_V": -0.352, "largest_force_left_eV_per_angstrom": 0.085, "dopants": {"Hg": {"effective_coordination_number": 2.0, "oxygen_bond_angstrom": 1.992, "share_of_its_oxygens_on_Si": 0.5, "share_of_its_oxygens_on_Hf": 0.5}, "Ti": {"effective_coordination_number": 4.48, "oxygen_bond_angstrom": 1.883, "share_of_its_oxygens_on_Si": 0.12, "share_of_its_oxygens_on_Hf": 0.75}}, "Si_O_Si_bridges": 45, "oxygens_on_one_Si": 6, "O_O_bonds": 0}, "structure_from_the_learned_potentials": {"cell_angstrom": [10.5, 10.5, 29.0], "elements": "O O O O O Si Si Si Si O Si Si O O O O O O O O Si Si O O Si Si O O O O Si O O Si Si O O Si O O Si Si Si Si O Si O O O O O O Si Si O O O Si O O O O O Si O O O O O Si O O Hf O Hf Hf Hf Hf O O O O O O O O O O O Hf O O O O O O O O O O O O O O Hf Hf Hf O O O O O Hf Hf Hf O O O O O Hf Hf Hf Hf Hf Hf O Hf O Hf Hf O O O O O Hf Hf O O Hf O O O O O Ti Ti O Hg Ti O O O O O Ti O O Hg O O Ti O O Ti", "tags": "0110100111100100111001010110001111000011111110111000011100000000001110012211112111212112212221211212122112122121212112121221222211221111212221121111111111111111111111", "positions_angstrom": [[1.5, 6.109, 8.675], [9.465, 1.92, 12.0], [8.323, 10.041, 12.215], [9.453, 1.032, 5.348], [10.183, 6.869, 12.649], [4.208, 8.184, 6.353], [9.647, 2.476, 6.143], [8.981, 5.893, 13.125], [0.7, 7.91, 11.914], [3.615, 9.075, 10.354], [8.066, 4.946, 9.46], [3.072, 6.487, 8.542], [7.533, 4.379, 8.045], [9.365, 4.458, 12.535], [8.498, 3.562, 5.73], [2.8, 2.696, 7.667], [2.333, 1.667, 9.976], [0.635, 3.524, 10.772], [5.15, 7.34, 11.826], [9.347, 2.106, 7.706], [7.524, 4.675, 6.458], [9.645, 3.399, 11.385], [7.769, 8.031, 7.787], [4.048, 5.052, 13.856], [6.704, 9.218, 7.817], [0.097, 6.805, 9.036], [7.491, 6.397, 12.628], [3.265, 4.152, 5.583], [8.193, 6.123, 6.074], [9.105, 8.671, 5.547], [1.939, 2.649, 11.225], [6.088, 0.667, 13.917], [8.997, 0.554, 9.862], [5.779, 1.259, 12.465], [9.963, 10.041, 5.86], [0.976, 9.902, 5.34], [5.645, 8.907, 6.632], [2.952, 1.328, 8.532], [4.919, 0.334, 11.44], [1.52, 1.739, 12.459], [6.277, 6.153, 11.554], [3.67, 7.655, 11.137], [8.424, 0.893, 11.336], [4.344, 4.048, 12.594], [9.457, 5.767, 9.478], [2.338, 2.895, 6.111], [6.998, 1.654, 11.479], [3.638, 6.491, 10.035], [6.956, 5.966, 10.092], [3.351, 7.867, 7.706], [0.69, 3.065, 5.979], [9.98, 10.101, 7.482], [4.397, 5.188, 6.221], [4.785, 10.145, 9.968], [5.977, 9.256, 9.303], [5.579, 4.717, 11.798], [5.934, 4.643, 6.018], [2.359, 10.478, 5.955], [3.961, 5.355, 7.79], [3.424, 9.337, 5.533], [2.252, 0.192, 7.587], [2.692, 1.472, 5.361], [4.458, 0.77, 8.796], [8.807, 7.499, 6.68], [10.143, 7.243, 7.543], [4.354, 6.725, 5.606], [0.339, 7.849, 10.289], [8.456, 3.622, 10.295], [3.093, 3.755, 11.608], [9.003, 0.622, 8.263], [7.481, 0.161, 7.834], [2.318, 7.578, 12.053], [4.038, 4.935, 23.231], [5.188, 3.184, 23.656], [8.354, 8.462, 19.581], [4.904, 1.461, 15.433], [0.303, 2.894, 18.176], [8.24, 1.626, 16.287], [10.438, 3.194, 23.66], [1.621, 10.165, 20.038], [10.316, 6.834, 16.537], [4.205, 6.538, 19.66], [2.746, 3.192, 23.607], [2.22, 6.015, 17.675], [5.508, 4.935, 21.842], [2.23, 3.543, 17.704], [9.535, 10.163, 19.94], [5.507, 8.437, 21.839], [10.434, 10.193, 23.655], [5.626, 10.128, 18.316], [7.992, 10.191, 23.605], [8.034, 8.441, 21.648], [5.509, 1.438, 21.837], [4.097, 10.271, 19.672], [2.743, 10.188, 23.602], [9.223, 9.033, 17.671], [4.554, 4.919, 17.511], [2.787, 1.444, 21.647], [6.516, 2.698, 16.096], [2.785, 8.442, 21.643], [1.602, 3.158, 19.988], [5.185, 10.187, 23.652], [5.183, 6.685, 23.654], [6.967, 6.654, 19.99], [5.705, 6.647, 18.268], [1.373, 10.194, 22.129], [3.017, 1.508, 19.435], [8.036, 4.94, 21.65], [10.434, 6.69, 23.656], [6.866, 10.217, 16.388], [7.991, 6.694, 23.605], [1.353, 8.583, 18.178], [6.626, 3.188, 22.13], [8.33, 1.396, 19.656], [1.376, 3.194, 22.131], [6.888, 10.205, 19.977], [7.086, 4.933, 18.088], [8.038, 1.443, 21.649], [7.087, 1.495, 18.135], [7.995, 3.191, 23.607], [2.941, 4.933, 19.362], [4.036, 8.436, 23.228], [9.286, 8.44, 23.233], [8.457, 4.993, 19.549], [6.622, 6.687, 22.131], [9.289, 4.94, 23.234], [2.742, 6.692, 23.598], [4.041, 1.437, 23.231], [1.663, 6.654, 20.005], [5.823, 3.219, 18.188], [6.624, 10.189, 22.13], [0.257, 8.442, 21.843], [3.654, 3.018, 15.513], [6.913, 3.19, 19.991], [10.233, 4.909, 18.108], [0.426, 9.282, 12.758], [9.29, 1.443, 23.234], [2.989, 8.375, 19.488], [0.259, 1.446, 21.843], [2.787, 4.937, 21.645], [1.371, 6.691, 22.127], [4.46, 8.422, 18.015], [4.22, 3.204, 19.514], [0.257, 4.941, 21.841], [8.887, 5.595, 14.706], [3.567, 0.014, 15.321], [7.83, 8.648, 16.4], [10.075, 5.083, 15.992], [8.589, 8.536, 14.738], [2.45, 0.688, 13.831], [9.349, 9.788, 13.685], [9.584, 1.161, 17.915], [6.907, 8.379, 18.201], [9.242, 0.683, 14.827], [6.524, 7.126, 16.237], [4.876, 2.548, 13.021], [0.592, 6.768, 18.149], [9.43, 3.115, 19.677], [1.507, 1.121, 18.082], [5.509, 6.098, 14.838], [9.503, 6.824, 19.463], [4.617, 1.363, 17.64], [2.87, 4.425, 16.27], [9.525, 3.212, 16.43], [1.241, 4.705, 15.415], [0.368, 10.158, 18.569]]}, "structure_after_r2SCAN": {"cell_angstrom": [10.5, 10.5, 29.0], "elements": "O O O O O Si Si Si Si O Si Si O O O O O O O O Si Si O O Si Si O O O O Si O O Si Si O O Si O O Si Si Si Si O Si O O O O O O Si Si O O O Si O O O O O Si O O O O O Si O O Hf O Hf Hf Hf Hf O O O O O O O O O O O Hf O O O O O O O O O O O O O O Hf Hf Hf O O O O O Hf Hf Hf O O O O O Hf Hf Hf Hf Hf Hf O Hf O Hf Hf O O O O O Hf Hf O O Hf O O O O O Ti Ti O Hg Ti O O O O O Ti O O Hg O O Ti O O Ti", "tags": "0110100111100100111001010110001111000011111110111000011100000000001110012211112111212112212221211212122112122121212112121221222211221111212221121111111111111111111111", "positions_angstrom": [[1.5, 6.109, 8.675], [9.44, 1.802, 12.022], [8.431, 9.829, 12.117], [9.453, 1.032, 5.348], [10.272, 6.693, 12.615], [4.208, 8.184, 6.353], [9.647, 2.476, 6.143], [9.053, 5.764, 13.161], [0.788, 7.742, 11.883], [3.586, 9.006, 10.305], [8.101, 4.868, 9.47], [3.072, 6.487, 8.542], [7.533, 4.379, 8.045], [9.264, 4.342, 12.472], [8.498, 3.562, 5.73], [2.8, 2.696, 7.667], [2.351, 1.633, 9.992], [0.635, 3.408, 10.838], [5.235, 7.37, 11.791], [9.347, 2.106, 7.706], [7.524, 4.675, 6.458], [9.622, 3.269, 11.367], [7.769, 8.031, 7.787], [4.103, 4.676, 14.055], [6.704, 9.218, 7.817], [0.09, 6.772, 9.025], [7.543, 6.32, 12.736], [3.265, 4.152, 5.583], [8.193, 6.123, 6.074], [9.105, 8.671, 5.547], [1.955, 2.558, 11.278], [6.25, 0.493, 13.738], [9.143, 0.468, 9.839], [5.846, 1.13, 12.33], [9.963, 10.041, 5.86], [0.976, 9.902, 5.34], [5.645, 8.907, 6.632], [2.952, 1.328, 8.532], [4.877, 0.216, 11.415], [1.597, 1.618, 12.513], [6.341, 6.147, 11.62], [3.74, 7.602, 11.109], [8.504, 0.714, 11.296], [4.377, 3.911, 12.606], [9.486, 5.693, 9.455], [2.338, 2.895, 6.111], [7.043, 1.397, 11.279], [3.703, 6.442, 10.009], [7.026, 5.873, 10.18], [3.351, 7.867, 7.706], [0.69, 3.065, 5.979], [9.98, 10.101, 7.482], [4.397, 5.188, 6.221], [4.75, 10.091, 9.926], [5.962, 9.221, 9.283], [5.517, 4.8, 11.911], [5.934, 4.643, 6.018], [2.359, 10.478, 5.955], [3.961, 5.355, 7.79], [3.424, 9.337, 5.533], [2.252, 0.192, 7.587], [2.692, 1.472, 5.361], [4.458, 0.77, 8.796], [8.807, 7.499, 6.68], [10.143, 7.243, 7.543], [4.354, 6.725, 5.606], [0.352, 7.783, 10.294], [8.491, 3.495, 10.222], [3.071, 3.696, 11.685], [9.003, 0.622, 8.263], [7.481, 0.161, 7.834], [2.398, 7.424, 12.031], [4.507, 4.439, 23.113], [5.657, 2.688, 23.538], [8.768, 7.992, 19.435], [5.266, 0.768, 15.481], [0.747, 2.455, 18.047], [8.61, 1.308, 16.239], [10.907, 2.698, 23.542], [2.055, 9.692, 19.905], [10.85, 6.398, 16.375], [4.628, 6.047, 19.569], [3.215, 2.696, 23.488], [2.672, 5.53, 17.541], [5.978, 4.439, 21.724], [2.665, 3.072, 17.584], [9.978, 9.672, 19.777], [5.976, 7.941, 21.721], [10.904, 9.697, 23.536], [6.002, 9.636, 18.317], [8.462, 9.695, 23.487], [8.504, 7.945, 21.53], [5.978, 0.942, 21.719], [4.516, 9.763, 19.667], [3.212, 9.692, 23.484], [9.447, 8.634, 17.444], [4.977, 4.424, 17.424], [3.256, 0.948, 21.529], [6.829, 2.241, 16.063], [3.254, 7.946, 21.524], [2.035, 2.673, 19.857], [5.654, 9.691, 23.534], [5.652, 6.189, 23.536], [7.416, 6.168, 19.874], [6.103, 6.153, 18.194], [1.842, 9.697, 22.011], [3.452, 1.023, 19.331], [8.505, 4.443, 21.532], [10.903, 6.194, 23.538], [6.86, 9.751, 16.255], [8.46, 6.198, 23.487], [1.721, 8.113, 18.067], [7.096, 2.692, 22.012], [8.77, 0.934, 19.532], [1.846, 2.698, 22.013], [7.356, 9.726, 19.887], [7.509, 4.452, 17.986], [8.507, 0.947, 21.531], [7.485, 0.975, 18.036], [8.464, 2.695, 23.488], [3.378, 4.432, 19.229], [4.505, 7.94, 23.11], [9.755, 7.944, 23.115], [8.893, 4.534, 19.427], [7.092, 6.191, 22.012], [9.758, 4.444, 23.116], [3.211, 6.196, 23.48], [4.51, 0.941, 23.112], [2.089, 6.158, 19.872], [6.222, 2.756, 18.092], [7.093, 9.693, 22.012], [0.726, 7.946, 21.725], [4.072, 2.424, 15.474], [7.365, 2.689, 19.866], [10.651, 4.468, 17.952], [0.55, 9.112, 12.73], [9.759, 0.946, 23.116], [3.381, 7.889, 19.385], [0.728, 0.95, 21.725], [3.256, 4.441, 21.527], [1.841, 6.195, 22.008], [4.812, 7.951, 17.934], [4.644, 2.733, 19.435], [0.726, 4.445, 21.723], [9.15, 5.338, 14.716], [3.783, -0.429, 15.058], [8.011, 8.257, 16.27], [10.458, 4.686, 15.856], [8.703, 8.155, 14.586], [2.65, 0.467, 13.71], [9.436, 9.468, 13.578], [10.016, 0.74, 17.787], [7.242, 7.913, 18.132], [9.422, 0.317, 14.744], [6.811, 6.69, 16.161], [5.04, 2.46, 12.774], [1.054, 6.262, 18.019], [9.873, 2.666, 19.542], [1.939, 0.653, 17.962], [5.65, 5.737, 14.857], [9.922, 6.375, 19.294], [4.947, 0.845, 17.666], [3.292, 3.894, 16.078], [9.863, 2.824, 16.328], [1.593, 4.15, 15.311], [0.803, 9.708, 18.433]]}, "run_times": ["melt and quench of 2 cells with the learned potential PET-MAD, 64 runs (166 atoms): 3,304 to 5,383 s each on 4 vCPUs (AMD EPYC, Intel Xeon).", "r²SCAN relaxation, 123 runs (166 atoms): 114 to 1,283 s each on 16 vCPUs (AMD EPYC, Intel Xeon).", "HSE06 single point, 4 runs (166 atoms): 434 to 530 s each on 16 vCPUs (AMD EPYC)."]}